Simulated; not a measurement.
{"formula": "SrAg2SiSe4", "space_group": "I222", "property": "relaxed structure and formation energy", "method": {"name": "r²SCAN+rVV10", "program": "dft", "known_error": "On compounds with a large volume per atom in our tests, it missed measured formation enthalpies by 0.06 eV per atom and volumes by 1.7% on average. Its competing phases and elements may have used any of our builds. Put on one zero, their energies agreed within 0.13 meV per atom in nine of ten, but about one magnetic run in fifty ended in another state."}, "notes": ["A learned potential took the relaxation's first steps, and DFT finished it. No distortion of lower symmetry was looked for, except any that an order of spins or orbitals brings, so the crystal may be unstable against one.", "The hull is built from a list of measured and predicted phases of these elements, in the same method. Most of those were relaxed by a learned potential and then loosely by DFT, which in a few left the potential's cell as it was.", "In our tests the cohesive energies of 22 transition metals missed by 0.4 eV per atom on average, and a compound carries its elements' errors in proportion.", "Our list of phases has no other structure of this formula, so none was compared.", "r²SCAN+rVV10 puts Cu's and Ag's filled d levels too high, so such a compound's gap is typically 0.6 to 1.1 eV too narrow, and can close."], "caution": "Some of these results are doubtful; see the notes after them.", "values": {"formation_energy_eV_per_atom": -0.865, "energy_above_hull_meV_per_atom": 0, "cohesive_energy_eV_per_atom": 3.85, "band_gap_eV": 0.5, "gap_is_direct": false, "least_direct_gap_eV": 0.86, "density_g_per_cm3": 5.47, "volume_Å3_per_atom": 24.57, "magnetic_order": "none", "dimensions_of_bonding": 3, "is_polar": false, "nearest_neighbours_Å": {"Si–Se": 2.28, "Ag–Se": 2.6, "Sr–Se": 3.25}, "neighbours": {"Ag": "4 Se (2 at 2.60 and 2 at 2.81 Å) and 1 Ag at 2.99 Å [AgSe₄, with angles of 92, 132 and 170°]", "Sr": "8 Se (4 at 3.25 and 4 at 3.37 Å) [SrSe₈ triangular dodecahedron]", "Si": "4 Se at 2.28 Å [SiSe₄ tetrahedron]", "Se": "1 Si at 2.28 Å, 2 Ag at 2.60 and 2.81 Å and 2 Sr at 3.25 and 3.37 Å"}, "shortest_distances_of_other_pairs_Å": {"Ag–Si": 3.83, "Ag–Sr": 3.86, "Sr–Si": 3.92}, "lowest_mixture_of_other_formulas": [{"formula": "Ag8SiSe6", "space_group": "Pmn2_1", "share_of_atoms": 0.469, "formation_energy_eV_per_atom": -0.23, "structure_is_from": "Alexandria"}, {"formula": "Sr2SiSe4", "space_group": "P2_1", "share_of_atoms": 0.438, "formation_energy_eV_per_atom": -1.618, "structure_is_from": "our own calculations"}, {"formula": "SiSe2", "space_group": "P2_1/c", "share_of_atoms": 0.094, "formation_energy_eV_per_atom": -0.504, "structure_is_by_analogy": true}], "energy_above_that_mixture_meV_per_atom": -2}, "structure": {"cell": {"a": 7.057, "b": 7.105, "c": 7.842}, "sites": [["Ag", "4i", 0, 0, 0.3091], ["Sr", "2b", 0.5, 0, 0], ["Si", "2d", 0, 0.5, 0], ["Se", "8k", 0.1868, 0.3097, 0.1624]], "relaxed_in": "r²SCAN+rVV10", "before_relaxation": {"source": "a calculated one, made by putting other elements into a structure from the Materials Project or the Crystallography Open Database and relaxing it with the learned potential PET-OMat", "space_group": "I222", "cell": {"a": 7.074, "b": 7.262, "c": 8.019}, "sites": [["Ag", "4i", 0, 0, 0.3108], ["Sr", "2b", 0.5, 0, 0], ["Si", "2d", 0, 0.5, 0], ["Se", "8k", 0.1873, 0.3135, 0.1639]]}}, "notes_on_the_results": {"notes": ["With a gap as narrow as this crystal's, r²SCAN+rVV10 can put the wrong valley lowest, as it does in Ge.", "Through its 4 Se, Ag shares edges with 4 Sr, and corners with 4 Ag (Ag–Se–Ag 140°) and 4 Si. Through its 8 Se, Sr shares edges with 8 Ag and 2 Si, and corners with 8 Sr and 4 Si. Through its 4 Se, Si shares edges with 2 Sr, and corners with 8 Ag and 4 Sr.", "The formation energy is relative to fcc Ag, fcc Sr (ferromagnetic in r²SCAN+rVV10, unlike the real metal; the moments lower that metal by about 8 meV per Sr atom), diamond Si and trigonal Se.", "The SiSe₂ in the mixture lies 15 meV per atom below a measured form, which is in space group Ibam (COD 2107125).", "The relaxed crystal is itself among the listed phases, one from OQMD.", "No moments survive from a start with parallel spins.", "The band gap is indirect, from the zone-boundary point k = (0, 0, 1) to Γ. The least direct gap lies at the zone-boundary point k = (0, 0, 1). Here k is in the reciprocal axes of the conventional cell."]}, "run_times": {"relaxation_and_ground_state": ["r²SCAN+rVV10 single point, 3 runs (8 atoms): from 16 s (192 k-points) to 18 s (6×6×6 k-mesh) on 4 vCPUs (AMD EPYC), summing to 51 s.", "r²SCAN+rVV10 relaxation (8 atoms, 108 k-points, 7 steps): 11 s on 16 vCPUs (AMD EPYC).", "r²SCAN+rVV10 single point with band energies (8 atoms, 108 k-points, bands at 102 k-points): 15 s on 16 vCPUs (AMD EPYC).", "r²SCAN+rVV10 single point with band energies (8 atoms, 108 k-points, bands at 8 k-points): 15 s on 4 vCPUs (AMD EPYC).", "Together these used 11 vCPU-minutes."]}}